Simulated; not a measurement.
{"formula": "K2EuNb5O15", "space_group": "Pbam", "property": "electric field gradients and quadrupole couplings", "method": {"name": "r²SCAN", "program": "dft", "known_error": "In our tests on 74 crystals, none a known magnet or with a U, 83 quadrupole couplings lay typically 10% from the measured ones, but small ones can be far off, and in four salts with nearly degenerate d orbitals Fe's Mössbauer splittings were mostly 1.6 to 3 times too large."}, "notes": ["The gradients are for atoms at rest. Vzz is the tensor's principal value of largest size. A coupling is the size of eQVzz/h, for the isotope's tabulated quadrupole moment Q (Stone, IAEA, INDC(NDS)-0833, 2021). A site's number counts its element's sites in the structure's order.", "Spin–orbit coupling is left out, which can move the gradients at and beside Eu. In our tests it moved some heavy elements' by next to nothing, and Bi's in Bi₂Se₃ by over half.", "The gradients are those of the magnetic state, whose order, uneven filling of the orbitals or slight distortion can give a site a gradient or an asymmetry that the structure's symmetry forbids. Where it makes a site's atoms differ, the largest is given. An NQR line leaves out the hyperfine field of that order, which would split it.", "The remaining notes are on the crystal's structure and ground state.", "r²SCAN puts Eu's filled 4f levels too high, which narrows the gap of a compound of divalent Eu or closes it, and its volume can be 5% too small. It also binds trivalent Eu too weakly, by about 0.6 eV for each Eu atom beyond its usual error, in our test against measurement.", "Beside the open 4f shell of trivalent Ce, Eu or Yb, the gap in r²SCAN usually opens at the 4f levels, and was 4 to 8 times too narrow in our tests on five oxides.", "r²SCAN can choose the wrong magnetic order, or give one to a crystal that really has none."], "caution": "Some of these results are doubtful; see the notes after them.", "values": {"sites": {"K": {"Vzz_1e21_V_per_m2": 1.43, "asymmetry": 0.47, "isotope": "39K", "quadrupole_coupling_size_MHz": 2.09, "highest_NQR_line_MHz": 1.08}, "Eu": {"Vzz_1e21_V_per_m2": null}, "Nb1": {"Vzz_1e21_V_per_m2": 7.57, "asymmetry": 0.61, "Vzz_axis": "towards a neighbouring O", "isotope": "93Nb", "quadrupole_coupling_size_MHz": 58.6, "highest_NQR_line_MHz": 9.46}, "Nb2": {"Vzz_1e21_V_per_m2": -4.74, "asymmetry": 0.54, "Vzz_axis": "at 68° to its shortest bond (to O)", "isotope": "93Nb", "quadrupole_coupling_size_MHz": 36.7, "highest_NQR_line_MHz": 5.97}, "Nb3": {"Vzz_1e21_V_per_m2": -2.83, "asymmetry": 0.14, "Vzz_axis": "towards a neighbouring O", "isotope": "93Nb", "quadrupole_coupling_size_MHz": 21.9, "highest_NQR_line_MHz": 3.64}, "O1": {"Vzz_1e21_V_per_m2": -0.81, "asymmetry": 0.81, "isotope": "17O", "quadrupole_coupling_size_MHz": 0.499, "highest_NQR_line_MHz": 0.136}, "O2": {"Vzz_1e21_V_per_m2": 2.5, "asymmetry": 0.65, "isotope": "17O", "quadrupole_coupling_size_MHz": 1.55, "highest_NQR_line_MHz": 0.434}, "O3": {"Vzz_1e21_V_per_m2": 2.47, "asymmetry": 0.77, "isotope": "17O", "quadrupole_coupling_size_MHz": 1.53, "highest_NQR_line_MHz": 0.42}, "O4": {"Vzz_1e21_V_per_m2": -1.53, "asymmetry": 0.53, "isotope": "17O", "quadrupole_coupling_size_MHz": 0.946, "highest_NQR_line_MHz": 0.27}, "O5": {"Vzz_1e21_V_per_m2": -1.69, "asymmetry": 0.72, "isotope": "17O", "quadrupole_coupling_size_MHz": 1.05, "highest_NQR_line_MHz": 0.29}, "O6": {"Vzz_1e21_V_per_m2": 1.87, "asymmetry": 0.28, "isotope": "17O", "quadrupole_coupling_size_MHz": 1.16, "highest_NQR_line_MHz": 0.341}, "O7": {"Vzz_1e21_V_per_m2": 1.46, "asymmetry": 0.24, "isotope": "17O", "quadrupole_coupling_size_MHz": 0.901, "highest_NQR_line_MHz": 0.267}, "O8": {"Vzz_1e21_V_per_m2": 0.95, "asymmetry": 0.33, "isotope": "17O", "quadrupole_coupling_size_MHz": 0.586, "highest_NQR_line_MHz": 0.172}}}, "structure": {"cell": {"a": 12.525, "b": 12.668, "c": 3.901}, "sites": [["K", "4g", 0.1652, 0.3228, 0], ["Eu", "2a", 0, 0, 0], ["Nb", "2d", 0, 0.5, 0.5], ["Nb", "4h", 0.0723, 0.7891, 0.5], ["Nb", "4h", 0.2154, 0.0785, 0.5], ["O", "2c", 0, 0.5, 0], ["O", "4g", 0.0837, 0.8129, 0], ["O", "4g", 0.1899, 0.0737, 0], ["O", "4h", 0.0045, 0.6547, 0.5], ["O", "4h", 0.0691, 0.1528, 0.5], ["O", "4h", 0.1128, 0.9499, 0.5], ["O", "4h", 0.1604, 0.4936, 0.5], ["O", "4h", 0.2151, 0.7145, 0.5]], "relaxed_in": "r²SCAN", "starting_structure": "a calculated one from the Materials Project"}, "ground_state": {"method": "r²SCAN", "program": "dft", "energy_above_hull_meV_per_atom": 4, "magnetic_order": "ferromagnetic", "kind_of_order_is_decided_in_this_method": false}, "notes_on_the_results": {"notes": ["In 10²¹ V/m², Vzz comes out as +9.03 (asymmetry 0.85) at Eu. That isn't given as a value, since the f shell isn't half full, and this calculation can't be relied on for which of its orbitals are filled.", "By Löwdin's projections, Nb1's d orbitals hold 3.00 electrons, and dxy + dx²−y² − (dxz + dyz)/2 − dz² is +0.05, with z along the axis of Vzz; Nb2's d orbitals hold 3.01 electrons, and dxy + dx²−y² − (dxz + dyz)/2 − dz² is −0.01, with z along the axis of Vzz; Nb3's d orbitals hold 3.00 electrons, and dxy + dx²−y² − (dxz + dyz)/2 − dz² is −0.02, with z along the axis of Vzz. These counts move charge from anions to cations, so they compare only between sites with like neighbours, and to about 0.03 electron. A positive imbalance makes Vzz more positive, but uneven p orbitals, which aren't counted, often outweigh it.", "Where the asymmetry is near 1, Vzz's sign and axis say little.", "The remaining notes are on the crystal's structure and ground state.", "The crystal's relaxation began in space group P4/mbm with 46 atoms in the primitive cell, and didn't keep that symmetry.", "Its Eu has a moment of about 6 μB, which marks it as trivalent, or nearly so. The real trivalent ion has no moment in its ground state, since its orbital moment, which is left out here, cancels its spin. r²SCAN also puts its one empty majority-spin 4f level at or just above the Fermi level, which closes any real gap or makes it far too narrow.", "The magnetic order is undecided, since no other order was obtained on this structure."]}, "run_times": {"this_property": ["r²SCAN single point with electric field gradients (46 atoms, 90 k-points, spin-polarised): 1.9 min on 16 vCPUs (AMD EPYC).", "r²SCAN single point (46 atoms, 90 k-points, spin-polarised): 2.1 min on 16 vCPUs (AMD EPYC).", "Together these used 65 vCPU-minutes."]}}